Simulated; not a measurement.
{"material": "amorphous Si₀.₅Zr₀.₅O₁.₄₅N₀.₃₆ on InAs", "family": "amorphous insulators on silicon, germanium and other cubic channels", "design": {"channel": "InAs", "host": "Zr", "guest": "Si", "share": 0.5, "nitrogen": 0.2}, "what": "one periodic stack of amorphous Si₀.₅Zr₀.₅O₁.₄₅N₀.₃₆ and InAs(001), with two interfaces", "formula": "In48Zr30As40N24O96Si30", "method": "A stack is periodic, with two abrupt interfaces on InAs(001), and has no native oxide, interlayer, hydrogen or fixed charge. Both of the channel's faces end in In. The insulator has just enough extra anions to take the electrons of the faces' cut bonds. The insulator was melted and quenched between the faces by the learned potential PET-MAD, with every mass set to 25 u, under restraints that keep the channel whole, its back bonds free of anions, the anions apart and the film unpolarised. Then r²SCAN relaxed it for up to about eight steps at one k-point, with the channel's inner planes held, and lined up the two sides by the potentials at their atoms. The insulator's edges are medians over 6 cells of the glass alone, which PET-MAD quenched and r²SCAN relaxed. They are from PBE0 with 1/ε∞ of exact exchange, in one snapshot of PET-MAD's zero-point and 300 K vibrations. The channel's edges are HSE06's at r²SCAN's lattice, with the valence edge raised as spin–orbit coupling raises r²SCAN's. The code is our DFT code, but for the channel's lattice and spin–orbit shift and the glass's ε∞, which are VASP's.", "check_against_measurements": {"summary": "This method failed its check, against internal photoemission from one group on 12 channels and photoemission from seven groups on silicon. Between channels, a change in the insulator's conduction edge over the channel's valence edge was 0.68 eV off (root mean square), where 0.5 was allowed and predicting no change gives 0.70. A change of insulator was 0.69 eV off for electrons, against 0.64, and 0.87 for holes, against 0.92. Without silica, both were about twice as far off as predicting no change. Against internal photoemission, the conduction edges of insulators other than silica lay 0.5 eV too low on silicon, on average, and 0.5 eV too high on germanium. Barriers for holes were 0.7 eV too high on average, and Al₂O₃'s and HfO₂'s on silicon 0.9 to 2.3 eV too high. Nine of the alloy channels weren't compared, SiGe among them. The channel's gap, which the barrier for electrons subtracts, is unchecked, as are the density, the permittivity and the bonds.", "properties": {}}, "caveats": ["The potential feels no long-range field, and it sets where the ions near the interface end up, and so the interface's dipole. Melting eight pairs again in r²SCAN moved their mean barriers by up to 0.7 eV, and the standard errors leave that out.", "A stack has a gap if r²SCAN gives it over 0.3 eV at its one k-point. The others are averaged in, and the mean is unsound if they are the majority.", "By our own rule, a cell is partly crystallised if its cations' strongest Bragg peak is over half a perfect crystal's. Glassy ones have 0.15 to 0.4 of it, and some lie between.", "The hybrid's gaps of these glasses can miss those of real films by about 2 eV either way. Silica's is 9.9 eV against a measured 8.9 (Afanas'ev and Stesmans, 2000)."], "this_stack": {"electron_barrier_ev": 3.636, "hole_barrier_ev": 1.881, "r2scan_gap_at_one_k_point_ev": 1.149}, "mean_of_all_stacks": {"electron_barrier_ev": 3.682, "hole_barrier_ev": 1.838, "percent_with_a_gap": 80.0}, "partly_crystallised": false, "strongest_bragg_peak_of_the_cations": 0.176, "mean_atom_of_the_channel_faces": {"bonds_to_insulator_anions": 2.188, "bonds_to_insulator_cations": 0.0, "bonds_along_the_face": 0.125, "share_with_under_four_bonds": 0.062}, "largest_force_left_ev_angstrom": 0.116, "quench_ps": 13.8, "structure_from_learned_potential": {"lattice_angstrom": [[12.219, 0.0, 0.0], [0.0, 12.219, 0.0], [0.0, 0.0, 33.597]], "sites_fractional": [["In", 0.0173, 0.9661, 0.4451], ["In", 0.2065, 0.2816, 0.4654], ["In", 0.0121, 0.531, 0.4512], ["In", 0.2535, 0.7352, 0.4562], ["In", 0.4575, 0.9744, 0.4401], ["In", 0.7652, 0.239, 0.458], ["In", 0.5423, 0.5083, 0.4633], ["In", 0.7008, 0.7218, 0.4511], ["As", 0.112, 0.3801, 0.4058], ["As", 0.3528, 0.1443, 0.4157], ["As", 0.1473, 0.8544, 0.4016], ["As", 0.3839, 0.605, 0.4137], ["As", 0.6367, 0.3651, 0.4125], ["As", 0.8811, 0.109, 0.4111], ["As", 0.6179, 0.8732, 0.4055], ["As", 0.8693, 0.6376, 0.407], ["In", 0.9952, 0.2448, 0.3633], ["In", 0.2547, 0.0068, 0.3628], ["In", 0.9996, 0.7481, 0.3607], ["In", 0.2511, 0.499, 0.3642], ["In", 0.4989, 0.2474, 0.3663], ["In", 0.7503, 0.0008, 0.3626], ["In", 0.4885, 0.7376, 0.3633], ["In", 0.7535, 0.4974, 0.3643], ["As", 0.125, 0.125, 0.3182], ["As", 0.375, 0.375, 0.3182], ["As", 0.125, 0.625, 0.3182], ["As", 0.375, 0.875, 0.3182], ["As", 0.625, 0.125, 0.3182], ["As", 0.875, 0.375, 0.3182], ["As", 0.625, 0.625, 0.3182], ["As", 0.875, 0.875, 0.3182], ["In", 0.0, 0.0, 0.2728], ["In", 0.25, 0.25, 0.2728], ["In", 0.0, 0.5, 0.2728], ["In", 0.25, 0.75, 0.2728], ["In", 0.5, 0.0, 0.2728], ["In", 0.75, 0.25, 0.2728], ["In", 0.5, 0.5, 0.2728], ["In", 0.75, 0.75, 0.2728], ["As", 0.125, 0.375, 0.2273], ["As", 0.375, 0.125, 0.2273], ["As", 0.125, 0.875, 0.2273], ["As", 0.375, 0.625, 0.2273], ["As", 0.625, 0.375, 0.2273], ["As", 0.875, 0.125, 0.2273], ["As", 0.625, 0.875, 0.2273], ["As", 0.875, 0.625, 0.2273], ["In", 0.0, 0.25, 0.1818], ["In", 0.25, 0.0, 0.1818], ["In", 0.0, 0.75, 0.1818], ["In", 0.25, 0.5, 0.1818], ["In", 0.5, 0.25, 0.1818], ["In", 0.75, 0.0, 0.1818], ["In", 0.5, 0.75, 0.1818], ["In", 0.75, 0.5, 0.1818], ["As", 0.125, 0.125, 0.1364], ["As", 0.375, 0.375, 0.1364], ["As", 0.125, 0.625, 0.1364], ["As", 0.375, 0.875, 0.1364], ["As", 0.625, 0.125, 0.1364], ["As", 0.875, 0.375, 0.1364], ["As", 0.625, 0.625, 0.1364], ["As", 0.875, 0.875, 0.1364], ["In", 0.9833, 0.0146, 0.093], ["In", 0.2373, 0.2666, 0.091], ["In", 0.9954, 0.5019, 0.0871], ["In", 0.2432, 0.755, 0.0918], ["In", 0.4975, 0.0029, 0.0953], ["In", 0.751, 0.2572, 0.0897], ["In", 0.4967, 0.5008, 0.0916], ["In", 0.752, 0.7553, 0.0891], ["As", 0.1221, 0.3824, 0.0385], ["As", 0.3756, 0.1348, 0.0541], ["As", 0.1104, 0.8869, 0.0513], ["As", 0.3695, 0.6279, 0.0474], ["As", 0.6269, 0.3918, 0.0425], ["As", 0.87, 0.1336, 0.0423], ["As", 0.6347, 0.9051, 0.0495], ["As", 0.8791, 0.643, 0.0362], ["In", 0.0278, 0.2155, 0.9945], ["In", 0.2494, 0.0092, 0.0139], ["In", 0.0183, 0.7843, 0.9916], ["In", 0.2241, 0.5493, 0.9957], ["In", 0.4991, 0.2478, 0.0077], ["In", 0.728, 0.0351, 0.9898], ["In", 0.4963, 0.7797, 0.0161], ["In", 0.7102, 0.553, 0.9961], ["O", 0.6377, 0.7405, 0.6012], ["O", 0.1196, 0.0442, 0.6361], ["N", 0.5926, 0.6868, 0.9673], ["Si", 0.2845, 0.8075, 0.9598], ["O", 0.9793, 0.8504, 0.4857], ["Zr", 0.1223, 0.7572, 0.8356], ["N", 0.7066, 0.2203, 0.8048], ["Zr", 0.9213, 0.0576, 0.731], ["O", 0.3873, 0.1099, 0.9198], ["N", 0.1039, 0.4107, 0.8756], ["O", 0.2379, 0.7603, 0.5936], ["Zr", 0.0259, 0.4398, 0.6118], ["N", 0.5475, 0.721, 0.6738], ["Si", 0.9325, 0.7276, 0.596], ["O", 0.4466, 0.3756, 0.649], ["N", 0.1782, 0.7627, 0.5123], ["O", 0.3697, 0.41, 0.7243], ["Zr", 0.7363, 0.1008, 0.6654], ["O", 0.8368, 0.9572, 0.8876], ["O", 0.1159, 0.0699, 0.4758], ["Si", 0.5099, 0.4067, 0.6075], ["Si", 0.2309, 0.3469, 0.871], ["Zr", 0.3814, 0.4366, 0.7847], ["Zr", 0.7805, 0.66, 0.7236], ["O", 0.958, 0.5502, 0.9128], ["O", 0.799, 0.1475, 0.5888], ["O", 0.4139, 0.3982, 0.5742], ["O", 0.3417, 0.6049, 0.6476], ["Zr", 0.8474, 0.5251, 0.8173], ["Si", 0.7036, 0.9335, 0.8787], ["O", 0.7464, 0.4654, 0.5569], ["O", 0.0152, 0.629, 0.614], ["O", 0.3941, 0.7339, 0.5418], ["O", 0.995, 0.852, 0.8374], ["Si", 0.3637, 0.8333, 0.8345], ["O", 0.5062, 0.1812, 0.8403], ["Si", 0.4087, 0.3931, 0.9379], ["Zr", 0.3068, 0.4497, 0.6688], ["Si", 0.5607, 0.7401, 0.8693], ["N", 0.0206, 0.9293, 0.7165], ["Si", 0.9265, 0.9838, 0.926], ["O", 0.3785, 0.7228, 0.9422], ["Si", 0.0768, 0.121, 0.5178], ["O", 0.777, 0.1967, 0.5166], ["O", 0.8126, 0.3785, 0.8528], ["Si", 0.8267, 0.2743, 0.8223], ["O", 0.8896, 0.3533, 0.7877], ["Zr", 0.2544, 0.9242, 0.6303], ["Zr", 0.1637, 0.841, 0.7185], ["O", 0.3287, 0.7087, 0.819], ["O", 0.8686, 0.0661, 0.956], ["O", 0.7677, 0.8155, 0.711], ["O", 0.7521, 0.6337, 0.6652], ["O", 0.7812, 0.5809, 0.8691], ["O", 0.938, 0.3337, 0.5666], ["O", 0.5376, 0.6818, 0.4827], ["N", 0.8727, 0.8251, 0.6258], ["N", 0.1555, 0.7374, 0.7742], ["N", 0.8921, 0.0633, 0.67], ["Si", 0.4293, 0.151, 0.7955], ["O", 0.5125, 0.9005, 0.7112], ["Zr", 0.6907, 0.0572, 0.7852], ["O", 0.4005, 0.8514, 0.4773], ["Zr", 0.9924, 0.932, 0.6544], ["N", 0.4775, 0.2805, 0.7778], ["O", 0.2539, 0.581, 0.5513], ["O", 0.588, 0.3907, 0.8391], ["O", 0.185, 0.7287, 0.9769], ["O", 0.4125, 0.8531, 0.6278], ["O", 0.1746, 0.0864, 0.5487], ["O", 0.1528, 0.6586, 0.7021], ["O", 0.5875, 0.7117, 0.7488], ["Zr", 0.6694, 0.3897, 0.8918], ["O", 0.7663, 0.7418, 0.5065], ["Si", 0.2046, 0.4929, 0.5197], ["O", 0.5237, 0.3403, 0.9212], ["Zr", 0.7298, 0.5676, 0.61], ["N", 0.2878, 0.3881, 0.5076], ["O", 0.5272, 0.6282, 0.8939], ["O", 0.3541, 0.8701, 0.9957], ["O", 0.9347, 0.6299, 0.727], ["N", 0.7321, 0.5804, 0.7789], ["Zr", 0.4163, 0.2451, 0.7106], ["Si", 0.8701, 0.3472, 0.6648], ["Zr", 0.232, 0.0751, 0.9169], ["O", 0.5019, 0.5423, 0.7867], ["O", 0.9886, 0.2093, 0.7384], ["O", 0.2402, 0.9071, 0.9331], ["Si", 0.6952, 0.7696, 0.9427], ["O", 0.9147, 0.1928, 0.843], ["O", 0.1661, 0.1109, 0.9713], ["Zr", 0.8202, 0.5736, 0.5182], ["N", 0.6475, 0.9711, 0.6409], ["O", 0.7738, 0.9756, 0.5421], ["Si", 0.8305, 0.5777, 0.9139], ["Si", 0.0033, 0.3595, 0.5258], ["O", 0.2274, 0.9571, 0.7648], ["O", 0.0588, 0.4214, 0.7458], ["N", 0.3597, 0.0632, 0.6158], ["O", 0.0923, 0.4507, 0.5456], ["N", 0.8453, 0.4442, 0.6287], ["Zr", 0.4855, 0.9952, 0.6534], ["O", 0.9885, 0.5943, 0.8063], ["O", 0.4013, 0.2168, 0.5345], ["O", 0.1663, 0.5476, 0.4778], ["Zr", 0.1696, 0.6572, 0.6422], ["Si", 0.0355, 0.7636, 0.5147], ["Si", 0.409, 0.3494, 0.5282], ["Zr", 0.3905, 0.96, 0.7469], ["O", 0.7534, 0.4841, 0.937], ["O", 0.7292, 0.8752, 0.9667], ["O", 0.1267, 0.64, 0.8767], ["O", 0.1539, 0.5183, 0.9436], ["N", 0.8251, 0.6633, 0.5731], ["O", 0.0054, 0.7899, 0.5615], ["O", 0.5145, 0.3902, 0.5041], ["Si", 0.221, 0.0033, 0.811], ["O", 0.7407, 0.0763, 0.7269], ["O", 0.1873, 0.2652, 0.6039], ["O", 0.9758, 0.6431, 0.5046], ["O", 0.0184, 0.0517, 0.8978], ["Zr", 0.7118, 0.8149, 0.6548], ["N", 0.2399, 0.8954, 0.8436], ["Si", 0.5787, 0.2766, 0.8154], ["Zr", 0.4746, 0.698, 0.6244], ["O", 0.5953, 0.7042, 0.8257], ["O", 0.3226, 0.0921, 0.8172], ["O", 0.101, 0.0569, 0.8161], ["Zr", 0.7224, 0.8249, 0.554], ["O", 0.2981, 0.9475, 0.6894], ["O", 0.5734, 0.8505, 0.5293], ["Si", 0.2904, 0.69, 0.7717], ["N", 0.1589, 0.4811, 0.6445], ["O", 0.5565, 0.534, 0.6098], ["Si", 0.6028, 0.6279, 0.7868], ["Zr", 0.5467, 0.1531, 0.912], ["O", 0.9777, 0.873, 0.943], ["O", 0.4522, 0.8178, 0.8698], ["N", 0.9986, 0.3062, 0.6521], ["O", 0.9821, 0.2773, 0.9413], ["O", 0.5236, 0.0632, 0.7765], ["O", 0.6273, 0.019, 0.902], ["Si", 0.8276, 0.096, 0.5451], ["O", 0.3217, 0.3959, 0.9025], ["O", 0.3744, 0.3283, 0.9771], ["O", 0.4264, 0.8917, 0.7986], ["Si", 0.4952, 0.7632, 0.7176], ["N", 0.0711, 0.2564, 0.5057], ["O", 0.6116, 0.3274, 0.5987], ["O", 0.3572, 0.1331, 0.7469], ["Si", 0.4794, 0.7797, 0.5078], ["O", 0.6903, 0.9517, 0.8313], ["O", 0.5951, 0.1426, 0.9709], ["N", 0.3642, 0.7579, 0.7362], ["O", 0.7679, 0.2648, 0.6531], ["N", 0.1319, 0.8266, 0.656], ["Si", 0.9584, 0.3372, 0.7446], ["O", 0.9232, 0.4309, 0.4956], ["O", 0.4376, 0.5195, 0.9525], ["O", 0.2899, 0.3698, 0.8277], ["Si", 0.2608, 0.7153, 0.5489], ["Zr", 0.1313, 0.2071, 0.6533], ["O", 0.8649, 0.376, 0.7121], ["O", 0.6888, 0.2387, 0.8948], ["Zr", 0.0748, 0.5878, 0.7519], ["Zr", 0.9591, 0.0087, 0.8382], ["O", 0.8622, 0.0288, 0.7891], ["O", 0.2672, 0.5575, 0.7681], ["N", 0.1908, 0.2146, 0.8834], ["Si", 0.0904, 0.531, 0.9022], ["O", 0.7113, 0.5538, 0.4733], ["N", 0.6622, 0.805, 0.8945], ["Zr", 0.2944, 0.1642, 0.5758], ["O", 0.9582, 0.0816, 0.5355], ["O", 0.2682, 0.2669, 0.682], ["Zr", 0.027, 0.2568, 0.8882], ["Si", 0.4812, 0.6389, 0.9393], ["O", 0.5189, 0.1415, 0.6825], ["Zr", 0.7723, 0.3143, 0.5877], ["O", 0.803, 0.6868, 0.9398]]}, "structure_after_r2scan": {"lattice_angstrom": [[12.219, 0.0, 0.0], [0.0, 12.219, 0.0], [0.0, 0.0, 33.597]], "sites_fractional": [["In", 0.0088, 0.9595, 0.4463], ["In", 0.2092, 0.2655, 0.4659], ["In", 0.0081, 0.52, 0.4499], ["In", 0.248, 0.7377, 0.4555], ["In", 0.4613, 0.975, 0.4433], ["In", 0.7922, 0.2653, 0.4659], ["In", 0.5377, 0.5033, 0.4627], ["In", 0.6995, 0.7159, 0.4513], ["As", 0.1146, 0.3712, 0.4064], ["As", 0.354, 0.1408, 0.4163], ["As", 0.1436, 0.8557, 0.4012], ["As", 0.3802, 0.6051, 0.414], ["As", 0.6416, 0.362, 0.4141], ["As", 0.8786, 0.1131, 0.4152], ["As", 0.6183, 0.8726, 0.4067], ["As", 0.8677, 0.6337, 0.4069], ["In", 0.9927, 0.2411, 0.3642], ["In", 0.2539, 0.006, 0.3633], ["In", 0.9978, 0.7463, 0.3612], ["In", 0.2489, 0.4972, 0.3649], ["In", 0.5016, 0.2486, 0.3673], ["In", 0.7512, 0.003, 0.3644], ["In", 0.4878, 0.7377, 0.3641], ["In", 0.7504, 0.4948, 0.3646], ["As", 0.125, 0.125, 0.3182], ["As", 0.375, 0.375, 0.3182], ["As", 0.125, 0.625, 0.3182], ["As", 0.375, 0.875, 0.3182], ["As", 0.625, 0.125, 0.3182], ["As", 0.875, 0.375, 0.3182], ["As", 0.625, 0.625, 0.3182], ["As", 0.875, 0.875, 0.3182], ["In", 0.0, 0.0, 0.2728], ["In", 0.25, 0.25, 0.2728], ["In", 0.0, 0.5, 0.2728], ["In", 0.25, 0.75, 0.2728], ["In", 0.5, 0.0, 0.2728], ["In", 0.75, 0.25, 0.2728], ["In", 0.5, 0.5, 0.2728], ["In", 0.75, 0.75, 0.2728], ["As", 0.125, 0.375, 0.2273], ["As", 0.375, 0.125, 0.2273], ["As", 0.125, 0.875, 0.2273], ["As", 0.375, 0.625, 0.2273], ["As", 0.625, 0.375, 0.2273], ["As", 0.875, 0.125, 0.2273], ["As", 0.625, 0.875, 0.2273], ["As", 0.875, 0.625, 0.2273], ["In", 0.0, 0.25, 0.1818], ["In", 0.25, 0.0, 0.1818], ["In", 0.0, 0.75, 0.1818], ["In", 0.25, 0.5, 0.1818], ["In", 0.5, 0.25, 0.1818], ["In", 0.75, 0.0, 0.1818], ["In", 0.5, 0.75, 0.1818], ["In", 0.75, 0.5, 0.1818], ["As", 0.125, 0.125, 0.1364], ["As", 0.375, 0.375, 0.1364], ["As", 0.125, 0.625, 0.1364], ["As", 0.375, 0.875, 0.1364], ["As", 0.625, 0.125, 0.1364], ["As", 0.875, 0.375, 0.1364], ["As", 0.625, 0.625, 0.1364], ["As", 0.875, 0.875, 0.1364], ["In", 0.9857, 0.0118, 0.0919], ["In", 0.2387, 0.2643, 0.0903], ["In", 0.9965, 0.4995, 0.0864], ["In", 0.2456, 0.753, 0.0912], ["In", 0.4988, 0.001, 0.0945], ["In", 0.7539, 0.2538, 0.0888], ["In", 0.5006, 0.4963, 0.0909], ["In", 0.7546, 0.7521, 0.0887], ["As", 0.1247, 0.381, 0.0379], ["As", 0.3728, 0.1289, 0.0528], ["As", 0.1123, 0.8833, 0.0501], ["As", 0.3722, 0.6233, 0.0477], ["As", 0.6274, 0.3852, 0.0407], ["As", 0.87, 0.1276, 0.0411], ["As", 0.6369, 0.9014, 0.0493], ["As", 0.8792, 0.638, 0.0354], ["In", 0.0304, 0.2134, 0.9946], ["In", 0.2508, 0.0025, 0.0103], ["In", 0.0182, 0.7776, 0.9908], ["In", 0.233, 0.543, 0.9947], ["In", 0.4951, 0.2426, 0.006], ["In", 0.7221, 0.0281, 0.9879], ["In", 0.5008, 0.7722, 0.0159], ["In", 0.711, 0.5464, 0.9944], ["O", 0.6319, 0.7294, 0.6008], ["O", 0.1172, 0.0347, 0.6366], ["N", 0.591, 0.6766, 0.9666], ["Si", 0.2847, 0.8004, 0.9613], ["O", 0.9706, 0.8288, 0.4813], ["Zr", 0.1123, 0.7418, 0.8335], ["N", 0.7032, 0.2128, 0.8046], ["Zr", 0.9212, 0.048, 0.7301], ["O", 0.3817, 0.1051, 0.9197], ["N", 0.1001, 0.4047, 0.8762], ["O", 0.2338, 0.7512, 0.592], ["Zr", 0.024, 0.4282, 0.611], ["N", 0.5424, 0.7095, 0.673], ["Si", 0.926, 0.7154, 0.595], ["O", 0.4425, 0.3669, 0.6489], ["N", 0.1698, 0.7535, 0.5115], ["O", 0.3656, 0.3986, 0.7242], ["Zr", 0.7395, 0.09, 0.6626], ["O", 0.8335, 0.9478, 0.8869], ["O", 0.1153, 0.0409, 0.4812], ["Si", 0.5043, 0.3924, 0.6067], ["Si", 0.2259, 0.3394, 0.8699], ["Zr", 0.3758, 0.4279, 0.7842], ["Zr", 0.7754, 0.6452, 0.7225], ["O", 0.9633, 0.5453, 0.9191], ["O", 0.796, 0.1308, 0.593], ["O", 0.4076, 0.3625, 0.5745], ["O", 0.3366, 0.5957, 0.6466], ["Zr", 0.8534, 0.5198, 0.8162], ["Si", 0.7005, 0.9241, 0.8772], ["O", 0.7454, 0.4513, 0.5555], ["O", 0.0119, 0.619, 0.6123], ["O", 0.387, 0.723, 0.539], ["O", 0.9911, 0.844, 0.836], ["Si", 0.3584, 0.8217, 0.8341], ["O", 0.5039, 0.1728, 0.8415], ["Si", 0.4043, 0.3854, 0.937], ["Zr", 0.3024, 0.4412, 0.6688], ["Si", 0.5564, 0.7301, 0.8686], ["N", 0.0223, 0.9203, 0.716], ["Si", 0.9215, 0.9785, 0.9251], ["O", 0.3773, 0.7175, 0.9422], ["Si", 0.0773, 0.1045, 0.5209], ["O", 0.7808, 0.1957, 0.5235], ["O", 0.8097, 0.3731, 0.8524], ["Si", 0.8231, 0.2685, 0.8215], ["O", 0.8879, 0.3466, 0.7872], ["Zr", 0.2535, 0.9176, 0.6289], ["Zr", 0.1668, 0.8326, 0.7172], ["O", 0.3265, 0.6964, 0.8183], ["O", 0.861, 0.0603, 0.9545], ["O", 0.7644, 0.8009, 0.7102], ["O", 0.7446, 0.6176, 0.6643], ["O", 0.8009, 0.5826, 0.868], ["O", 0.9391, 0.3209, 0.566], ["O", 0.535, 0.6771, 0.4813], ["N", 0.8695, 0.8123, 0.6256], ["N", 0.1548, 0.729, 0.7725], ["N", 0.8933, 0.0507, 0.6695], ["Si", 0.4253, 0.1416, 0.796], ["O", 0.5123, 0.8891, 0.7116], ["Zr", 0.6899, 0.0491, 0.7834], ["O", 0.3965, 0.847, 0.4767], ["Zr", 0.9925, 0.9197, 0.6542], ["N", 0.4727, 0.2716, 0.7789], ["O", 0.2464, 0.571, 0.55], ["O", 0.5857, 0.3804, 0.8407], ["O", 0.1855, 0.7207, 0.9778], ["O", 0.4095, 0.8446, 0.626], ["O", 0.1761, 0.0792, 0.5522], ["O", 0.1487, 0.6508, 0.7003], ["O", 0.5849, 0.6974, 0.748], ["Zr", 0.6683, 0.3779, 0.8924], ["O", 0.7612, 0.7319, 0.5075], ["Si", 0.2001, 0.4856, 0.5167], ["O", 0.5227, 0.3346, 0.923], ["Zr", 0.7226, 0.5522, 0.6092], ["N", 0.2847, 0.3813, 0.506], ["O", 0.5241, 0.6185, 0.8937], ["O", 0.3555, 0.8596, 0.9977], ["O", 0.9292, 0.6161, 0.7271], ["N", 0.7313, 0.5695, 0.7797], ["Zr", 0.4094, 0.2343, 0.7104], ["Si", 0.8673, 0.3391, 0.6644], ["Zr", 0.2265, 0.0711, 0.9155], ["O", 0.5006, 0.5293, 0.7864], ["O", 0.9847, 0.2014, 0.7379], ["O", 0.239, 0.9047, 0.9375], ["Si", 0.6923, 0.7612, 0.9415], ["O", 0.9104, 0.1865, 0.8426], ["O", 0.1634, 0.1081, 0.9704], ["Zr", 0.8144, 0.5636, 0.5182], ["N", 0.6457, 0.959, 0.6406], ["O", 0.7695, 0.9678, 0.5417], ["Si", 0.8364, 0.5731, 0.9141], ["Si", 0.0016, 0.3416, 0.5244], ["O", 0.228, 0.9473, 0.7643], ["O", 0.057, 0.4132, 0.7457], ["N", 0.3589, 0.0582, 0.6148], ["O", 0.0861, 0.4397, 0.5403], ["N", 0.8427, 0.4333, 0.6273], ["Zr", 0.4833, 0.9857, 0.6527], ["O", 0.9953, 0.5945, 0.8063], ["O", 0.3934, 0.2031, 0.5263], ["O", 0.1634, 0.5426, 0.4752], ["Zr", 0.1665, 0.6487, 0.6402], ["Si", 0.0275, 0.7498, 0.5131], ["Si", 0.405, 0.3369, 0.5254], ["Zr", 0.3918, 0.9514, 0.7471], ["O", 0.7548, 0.4791, 0.935], ["O", 0.7212, 0.867, 0.9662], ["O", 0.1244, 0.6334, 0.8779], ["O", 0.1645, 0.5077, 0.9428], ["N", 0.817, 0.6509, 0.5734], ["O", 0.9941, 0.7785, 0.5594], ["O", 0.5116, 0.39, 0.5058], ["Si", 0.2191, 0.9912, 0.8108], ["O", 0.7398, 0.0662, 0.7253], ["O", 0.1837, 0.2597, 0.6028], ["O", 0.9703, 0.6254, 0.5047], ["O", 0.0136, 0.0461, 0.8973], ["Zr", 0.7088, 0.8033, 0.6542], ["N", 0.2344, 0.8826, 0.8431], ["Si", 0.5749, 0.2682, 0.8157], ["Zr", 0.4697, 0.6883, 0.6235], ["O", 0.5917, 0.6938, 0.8252], ["O", 0.3204, 0.0807, 0.8184], ["O", 0.0996, 0.0471, 0.8158], ["Zr", 0.716, 0.8162, 0.5544], ["O", 0.3006, 0.9397, 0.6881], ["O", 0.5672, 0.843, 0.5294], ["Si", 0.2885, 0.6808, 0.771], ["N", 0.156, 0.4729, 0.6433], ["O", 0.5457, 0.5215, 0.6065], ["Si", 0.6008, 0.6157, 0.7866], ["Zr", 0.5425, 0.143, 0.9103], ["O", 0.975, 0.8703, 0.9436], ["O", 0.4473, 0.8065, 0.8695], ["N", 0.9957, 0.2989, 0.6518], ["O", 0.9792, 0.2719, 0.9417], ["O", 0.5217, 0.0547, 0.7776], ["O", 0.6236, 0.0089, 0.901], ["Si", 0.8268, 0.0854, 0.5485], ["O", 0.3228, 0.3837, 0.8999], ["O", 0.3677, 0.3224, 0.9765], ["O", 0.423, 0.8816, 0.7988], ["Si", 0.4931, 0.7523, 0.7171], ["N", 0.0698, 0.2375, 0.5046], ["O", 0.6116, 0.3188, 0.5993], ["O", 0.3541, 0.1236, 0.7482], ["Si", 0.4746, 0.7726, 0.5068], ["O", 0.6886, 0.9424, 0.83], ["O", 0.5882, 0.1339, 0.9699], ["N", 0.3622, 0.7491, 0.7358], ["O", 0.7656, 0.2559, 0.6537], ["N", 0.1327, 0.8186, 0.655], ["Si", 0.9561, 0.3295, 0.7439], ["O", 0.9128, 0.4015, 0.4921], ["O", 0.4272, 0.5135, 0.9523], ["O", 0.2811, 0.3598, 0.8261], ["Si", 0.2544, 0.7054, 0.5474], ["Zr", 0.1284, 0.1974, 0.6516], ["O", 0.8625, 0.3694, 0.7116], ["O", 0.6875, 0.2276, 0.896], ["Zr", 0.0742, 0.5803, 0.7497], ["Zr", 0.9571, 0.0009, 0.8373], ["O", 0.8609, 0.023, 0.7884], ["O", 0.2642, 0.5487, 0.7666], ["N", 0.1837, 0.2084, 0.883], ["Si", 0.092, 0.524, 0.9035], ["O", 0.7082, 0.5459, 0.473], ["N", 0.6594, 0.7952, 0.8932], ["Zr", 0.2989, 0.1637, 0.5752], ["O", 0.9577, 0.0698, 0.5397], ["O", 0.2631, 0.2565, 0.6815], ["Zr", 0.0205, 0.2523, 0.8881], ["Si", 0.4777, 0.6307, 0.9388], ["O", 0.5099, 0.1293, 0.6829], ["Zr", 0.7714, 0.3004, 0.5869], ["O", 0.8019, 0.6806, 0.9402]]}, "definitions": "The barrier for holes is the channel's valence edge less the insulator's, and that for electrons is the insulator's conduction edge less the channel's. By our own rule, the glass's valence edge passes over one filled level for every 20 anions, which in oxides usually puts it 0.2 to 0.7 eV under the highest, and with nitrogen can put it further. Its conduction edge passes over up to as many empty levels that are spread over fewer than ten atoms.", "run_times": ["r²SCAN and HSE06 on the channel's crystal in our DFT code (8 atoms): 52 s on 16 vCPUs (AMD EPYC).", "melt, quench and vibrations of the glass with PET-MAD, 6 runs (107 atoms): 1,983 to 2,077 s each on 4 vCPUs (AMD EPYC).", "r²SCAN relaxation of the glass in our DFT code, 6 runs (107 atoms): 164 to 730 s each on 16 vCPUs (AMD EPYC, Intel Xeon).", "levels of the glass in our DFT code, once with HSE06 and twice with dielectric-dependent PBE0, 6 runs (107 atoms): 337 to 569 s each on 16 vCPUs (Intel Xeon).", "melt and quench of the insulator on the channel with PET-MAD, 10 runs (268 atoms): 1,039 to 1,784 s each on 16 vCPUs (AMD EPYC).", "r²SCAN relaxation of the stack in our DFT code, 10 runs (268 atoms): 367 to 1,084 s each on 16 vCPUs (AMD EPYC, Intel Xeon)."]}